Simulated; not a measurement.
{"formula": "Ho2HfS5", "space_group": "Pnma", "property": "band gap", "method": {"name": "HSE06, without phonons or spin–orbit coupling, but for the values that name the coupling", "program": "our DFT code", "known_error": "In our tests on six semiconductors with 4f electrons in the core, HSE06's gap was narrower than the measured one, mostly an edge of absorption, by 0.35 eV on average and by up to 0.6."}, "notes": ["Real 4f levels can lie within the gap, and absorb light below it.", "The remaining notes are on the crystal's structure and ground state.", "Ho is calculated as trivalent, with its 4f electrons held in the core, so their moment and levels are left out. Its PAW file is pslibrary's, regenerated with an added f projector that was set by agreement with VASP.", "The ground state's values with spin–orbit coupling are our DFT code's without it, plus the changes that VASP finds in r²SCAN, since our DFT code can't add it with our PAW files that hold 4f electrons in the core."], "values": {"band_gap_eV": 2.03, "gap_type": "direct", "valence_top_at": "Γ", "conduction_bottom_at": "Γ", "least_direct_gap_eV": 2.03, "band_gap_with_spin_orbit_eV": 1.98, "least_direct_gap_with_spin_orbit_eV": 1.98}, "structure": {"cell": {"a": 11.51, "b": 7.686, "c": 7.224}, "sites": [["Ho", "8d", 0.179, 0.0028, 0.0204], ["Hf", "4c", 0.4949, 0.25, 0.0754], ["S", "4c", 0.2076, 0.25, 0.3092], ["S", "4c", 0.319, 0.25, 0.8311], ["S", "4c", 0.4968, 0.25, 0.448], ["S", "8d", 0.0947, 0.0359, 0.6601]], "relaxed_in": "r²SCAN", "starting_structure": "a calculated one from the Materials Project"}, "ground_state": {"method": "r²SCAN", "program": "our DFT code", "energy_above_hull_meV_per_atom": 15, "band_gap_eV": 1.55, "band_gap_with_spin_orbit_eV": 1.51, "magnetic_order_without_4f_moments": "none"}, "notes_on_the_results": {"notes": ["The gap with spin–orbit coupling is HSE06's, less the 0.05 eV that the coupling takes from the gap in VASP's r²SCAN on this structure. That is only an estimate. The least direct gap with it is estimated in the same way. The coupling can't be added in our DFT code, since our PAW files with 4f electrons in the core are only scalar-relativistic."]}, "run_times": {"this_property": ["Our DFT code, HSE06 single point with band energies (32 atoms, 18 k-points, bands at 3 k-points): 6.4 min on 32 vCPUs (AMD EPYC)."]}}